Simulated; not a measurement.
{"formula": "C9H11N3O4", "space_group": "P2_1", "property": "orbital make-up of the electronic states", "method": {"name": "r²SCAN+rVV10, with Löwdin's projections of the states", "program": "our DFT code", "known_error": "In our tests on 61 crystals, our DFT code and VASP agreed within 0.05 eV on a centre and 1 point on a share nine times in ten, but another choice of orbitals often changes a share by 10 to 60% of itself, and typically moves a centre by 0.1 eV, or by 0.3 for an early metal's d and 0.7 for a metal's p."}, "notes": ["Our DFT code projects the states on free atoms' orbitals, made orthogonal by Löwdin's method, and our own script averages over energy, so counts and shares are approximate.", "A shell's centre is the mean energy of the middle 80% of its filled states, over all its element's atoms, and its marks are the means around their 10% and 90% points. Its count includes its share of the bonds, so a formally empty shell has one too.", "Energies are from the valence-band top, and states are counted down to −12 eV. A shell may have gaps between its marks, so its centre is a mean and needn't be a level. Weight in a distant band can pull a mark far out, and the centre too.", "The shares of the highest filled and the lowest empty state are means over any states that are degenerate with them. Those within 0.3 eV can differ, since a flatter band nearby can outweigh that state.", "The rest of the states lies in shells that aren't named, such as most elements' outer s, or in no orbital, as between the atoms.", "The remaining notes are on the crystal's structure and ground state.", "In a crystal of molecules, the gap in r²SCAN+rVV10 was typically 35 to 45% narrower than by G₀W₀ in our tests."], "caution": "Some of these results are doubtful; see the notes after them.", "structure": {"cell": {"a": 3.611, "b": 13.386, "c": 9.903, "beta": 101.5}, "sites": [["C", "2a", 0.0019, -0.0033, 0.268], ["C", "2a", -0.0213, 0.3465, 0.5886], ["C", "2a", 0.0208, 0.2885, 0.4656], ["C", "2a", 0.0682, 0.4427, 0.6074], ["C", "2a", 0.2869, 0, 0.8686], ["C", "2a", 0.3673, 0.1619, 0.9726], ["C", "2a", 0.3958, 0.0352, 0.751], ["C", "2a", 0.5073, 0.6356, 0.253], ["C", "2a", 0.5218, 0.7, 0.1449], ["H", "2a", 0.0589, 0.6539, 0.6132], ["H", "2a", 0.1335, 0.8073, 0.3327], ["H", "2a", 0.0682, 0.8908, 0.9693], ["H", "2a", 0.066, 0.8675, 0.7988], ["H", "2a", 0.1788, 0.4851, 0.5306], ["H", "2a", 0.2013, 0.031, 0.0617], ["H", "2a", 0.2576, 0.1823, 0.1649], ["H", "2a", 0.4178, 0.6632, 0.3443], ["H", "2a", 0.41, 0.9842, 0.6675], ["H", "2a", 0.4533, 0.7786, 0.149], ["H", "2a", 0.4538, 0.2847, 0.0936], ["O", "2a", 0.0983, 0.6961, 0.5291], ["O", "2a", 0.0707, 0.947, 0.1685], ["O", "2a", -0.0022, 0.0916, 0.2703], ["O", "2a", 0.1558, 0.3228, 0.3709], ["N", "2a", 0.1911, 0.9032, 0.8873], ["N", "2a", 0.2831, 0.0632, 0.9754], ["N", "2a", 0.3271, 0.2168, 0.0818]], "relaxed_in": "r²SCAN+rVV10", "starting_structure": "a measured one from the Crystallography Open Database"}, "values": {"filled_shells": {"C 2p": {"electrons_per_atom": 2.4, "centre_eV": -5.64, "lower_mark_eV": -9.4, "upper_mark_eV": -1.8}, "H 1s": {"electrons_per_atom": 0.5, "centre_eV": -7.14, "lower_mark_eV": -10.2, "upper_mark_eV": -4.4}, "O 2p": {"electrons_per_atom": 4.6, "centre_eV": -3.99, "lower_mark_eV": -8.1, "upper_mark_eV": -1.6}, "N 2p": {"electrons_per_atom": 3.8, "centre_eV": -6.07, "lower_mark_eV": -10.1, "upper_mark_eV": -1.5}}, "shares_within_0.3_eV_of_the_valence_band_top_percent": {"C 2p": 64, "N 2p": 33, "the rest": 2}, "shares_within_0.3_eV_of_the_conduction_band_bottom_percent": {"C 2p": 68, "O 2p": 27, "H 1s": 1, "N 2p": 1, "the rest": 4}, "shares_of_the_highest_filled_state_percent": {"C 2p": 67, "N 2p": 31, "the rest": 2}, "shares_of_the_lowest_empty_state_percent": {"C 2p": 67, "O 2p": 27, "N 2p": 1, "H 1s": 1, "the rest": 5}}, "ground_state": {"method": "r²SCAN+rVV10", "program": "our DFT code", "energy_above_hull_meV_per_atom": 163, "magnetic_order": "none"}, "notes_on_the_results": {"notes": ["What a shell has below the lowest energy that is counted, as in the 2s bands of N, O and F, is left out, so its count can be short. That limit may run through a band here, so the marks and centres of H 1s and N 2p may depend on it.", "The remaining notes are on the crystal's structure and ground state.", "Its volume ends 7% smaller than in the measured structure from which it began. The calculation leaves out thermal and zero-point expansion."]}, "run_times": {"this_property": ["Our DFT code, r²SCAN+rVV10 single point with density of states (54 atoms, 63 k-points, 480-point k-mesh for the density of states): 2.8 min on 16 vCPUs (AMD EPYC)."]}}